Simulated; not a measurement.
{"formula": "Y2AuGa", "space_group": "P2_1/m", "property": "Bader charges", "method": {"name": "r²SCAN, with Bader's analysis of the density", "program": "our DFT code", "known_error": "In our tests on over 100 crystals, our DFT code's and VASP's mean charges of an element differed by 0.01 e in the median, and by about 0.3 e at most, in perchlorates, where our DFT code's match a calculation with all the electrons."}, "notes": ["A Bader charge is not an oxidation state: in a salt it's usually smaller, and in an alloy it also counts how the atoms share the space.", "Our own script averages the atoms' charges, and gives any maximum of the density on a bond between two like atoms of a non-metal or metalloid to those atoms.", "Electrons between the atoms, as in an electride, count as an atom's unless the density has a maximum there.", "The values leave out spin–orbit coupling."], "values": {"mean_charges_e": {"Y": 1.68, "Au": -1.97, "Ga": -1.4}, "mean_basin_volumes_Å3": {"Y": 16.9, "Au": 32.9, "Ga": 29.2}}, "structure": {"cell": {"a": 5.887, "b": 4.441, "c": 7.781, "beta": 109.65}, "sites": [["Y", "2e", 0.2159, 0.25, 0.4353], ["Y", "2e", 0.2222, 0.25, 0.9216], ["Au", "2e", 0.6507, 0.25, 0.2906], ["Ga", "2e", 0.6714, 0.25, 0.7918]], "relaxed_in": "r²SCAN", "starting_structure": "a calculated one from the Alexandria database"}, "ground_state": {"method": "r²SCAN", "program": "our DFT code", "energy_above_hull_meV_per_atom": 31, "magnetic_order": "none"}, "run_times": {"this_property": ["Our DFT code, r²SCAN single point with Bader charges (8 atoms, 490 k-points): 14 s on 16 vCPUs (AMD EPYC)."]}}